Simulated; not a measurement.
{"formula": "PdCu6Zn", "space_group": "P-6m2", "property": "orbital make-up of the electronic states", "method": {"name": "r²SCAN, with Löwdin's projections of the states", "program": "our DFT code", "known_error": "In our tests on 61 crystals, our DFT code and VASP agreed within 0.05 eV on a centre and 1 point on a share nine times in ten, but another choice of orbitals often changes a share by 10 to 60% of itself, and typically moves a centre by 0.1 eV, or by 0.3 for an early metal's d and 0.7 for a metal's p."}, "notes": ["Our DFT code projects the states on free atoms' orbitals, made orthogonal by Löwdin's method, and our own script averages over energy, so counts and shares are approximate.", "A shell's centre is the mean energy of the middle 80% of its filled states, over all its element's atoms, and its marks are the means around their 10% and 90% points. Its count includes its share of the bonds, so a formally empty shell has one too.", "In our tests against measurement (in arXiv:1505.05245 and arXiv:2007.11150), r²SCAN put the d states of Zn and Cd 1.6 to 3.2 eV too high.", "Energies are from the Fermi level, and states are counted down to −12 eV, or −17 for Zn 3d. A shell may have gaps between its marks, so its centre is a mean and needn't be a level. Weight in a distant band can pull a mark far out, and the centre too.", "Densities of states are of both spins, and are converged to about 5%, except beside narrow peaks and in dips. Those at the Fermi level are averaged over about 0.1 eV, so beside a steep edge they take in its tail."], "caution": "Some of these results are doubtful; see the notes after them.", "values": {"filled_shells": {"Pd 4d": {"electrons_per_atom": 9.5, "centre_eV": -3.23, "lower_mark_eV": -5.2, "upper_mark_eV": -1.2}, "Cu 3d": {"electrons_per_atom": 9.8, "centre_eV": -2.93, "lower_mark_eV": -4.5, "upper_mark_eV": -1.7}, "Zn 3d": {"electrons_per_atom": 10.0, "centre_eV": -7.63, "lower_mark_eV": -7.7, "upper_mark_eV": -7.1}}, "states_at_the_fermi_level_per_eV_per_atom": 0.31, "mean_states_per_eV_per_atom_in_ranges_from_the_fermi_level": {"−1.5 to 0 eV": 0.57, "−0.3 to 0 eV": 0.3, "0 to 0.3 eV": 0.32, "0 to 1.5 eV": 0.27}, "shares_at_the_fermi_level_percent": {"Cu 3d": 25, "Pd 4d": 11, "the rest": 64}, "states_at_the_fermi_level_per_eV_per_atom_of_its_element": {"Pd 4d": 0.28, "Cu 3d": 0.1, "Zn 3d": 0.008}}, "structure": {"cell": {"a": 5.167, "c": 4.21}, "sites": [["Pd", "1a", 0, 0, 0], ["Cu", "3j", 0.5014, 0.4986, 0], ["Cu", "3k", 0.8297, 0.1703, 0.5], ["Zn", "1d", "1/3", "2/3", 0.5]], "relaxed_in": "r²SCAN", "starting_structure": "a calculated one from the Alexandria database"}, "ground_state": {"method": "r²SCAN", "program": "our DFT code", "energy_above_hull_meV_per_atom": 76, "magnetic_order": "none"}, "notes_on_the_results": {"notes": ["Within 1.5 eV of the Fermi level the density of states, per eV and atom and averaged over about 0.1 eV, is highest (1.62) at the lower end of that range. Within 1.5 eV of the Fermi level it is lowest (0.23) at +0.95 eV.", "The rest of the states lies in shells that aren't named, such as most elements' outer s, or in no orbital, as between the atoms. At the Fermi level it is so large that the named shells are a poor description. Most metals' empty p shells aren't projected on, so their neighbours' counts and shares take in part of that weight."]}, "run_times": {"this_property": ["Our DFT code, r²SCAN single point with density of states (8 atoms, 576 k-points, 3,600-point k-mesh for the density of states): 58 s on 4 vCPUs (AMD EPYC)."]}}